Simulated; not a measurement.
{"formula": "Ag10Si3S11", "space_group": "P-1", "property": "doping limits", "method": {"name": "r²SCAN supercells of the charged native defects, at one k-point, corrected for their size, and set against HSE06's band edges", "program": "VASP 6.6.1, with our DFT code for the band edges and the permittivity, and pydefect 0.10.1 for the correction", "known_error": "Where two crystals' limits differed by 0.75 eV or more, the one with the lower value had reached the higher measured carrier density in 26 of 26 p-type pairs, mostly against three oxides, and 36 of 47 n-type ones, and in wide gaps the limits can be too hopeful by 0.7 eV or more."}, "notes": ["A limit is the Fermi level at which the first of these native defects costs nothing, and says nothing of whether a dopant dissolves or is shallow.", "The remaining notes are on the crystal's structure and ground state.", "r²SCAN puts Cu's and Ag's filled d levels too high, so such a compound's gap is typically 0.6 to 1.1 eV too narrow, and can close."], "caution": "The crystal's structure or ground state is in some doubt; see the notes after the results.", "values": {"host_band_gap_eV": 2.01, "p_type_limit_above_valence_band_eV": null, "n_type_limit_below_conduction_band_eV": 0.92, "growth_for_these_limits": "the best for each doping"}, "structure": {"cell": {"a": 6.433, "b": 12.389, "c": 13.569, "alpha": 68.7, "beta": 80.06, "gamma": 79.15}, "sites": [["Ag", "2i", 0.0087, 0.2668, 0.3129], ["Ag", "2i", 0.0588, 0.687, 0.4706], ["Ag", "2i", 0.1143, 0.9625, 0.6534], ["Ag", "2i", 0.2051, 0.5852, 0.0357], ["Ag", "2i", 0.2349, 0.4007, 0.8316], ["Ag", "2i", 0.2864, 0.8375, 0.1225], ["Ag", "2i", 0.2851, 0.3615, 0.6297], ["Ag", "2i", 0.3278, 0.0234, 0.9009], ["Ag", "2i", 0.3916, 0.9674, 0.2989], ["Ag", "2i", 0.3367, 0.7308, 0.8108], ["Si", "2i", 0.1938, 0.1793, 0.0639], ["Si", "2i", 0.3024, 0.5137, 0.3021], ["Si", "2i", 0.4845, 0.2094, 0.4604], ["S", "2i", 0.0168, 0.5258, 0.6647], ["S", "2i", 0.0312, 0.3285, 0.1049], ["S", "2i", 0.1053, 0.0175, 0.1782], ["S", "2i", 0.1111, 0.2021, 0.911], ["S", "2i", 0.1945, 0.8639, 0.5141], ["S", "2i", 0.285, 0.1564, 0.609], ["S", "2i", 0.3232, 0.6796, 0.3084], ["S", "2i", 0.3954, 0.1718, 0.3365], ["S", "2i", 0.4704, 0.4962, 0.1577], ["S", "2i", 0.4705, 0.8186, 0.9456], ["S", "2i", 0.4819, 0.3963, 0.4295]], "relaxed_in": "r²SCAN", "starting_structure": "a calculated one from the Materials Project"}, "ground_state": {"method": "r²SCAN", "program": "our DFT code", "energy_above_hull_meV_per_atom": 0, "magnetic_order": "none"}, "notes_on_the_results": {"notes": ["The limits are from vacancies of Ag, Si and S; the vacancies of whole SiS₄ and Si₂S₇ ions; interstitial Ag, Si and S; the antisites S on Ag, S on Si, Ag on S, Si on Ag and Si on S. Of the sites of Ag and S, only three each were calculated. Net charges are in brackets, with any spin. With its electrons paired, each is taken at its usual charges, or, if it has none, at growing charges of both signs, up to one that is too great for it, and beyond 4 only as far as its ions' full charges lead. Unpaired electrons are tried where one of those states has a level for them. A listed state needn't be the defect's stable one anywhere in the gap, and at a high charge may include carriers that the host traps beside it. No molecular ion was calculated as an interstitial. The supercell has 96 atoms, and its images lie 12.8 Å apart. There, at one mean-value k-point, away from Γ, VASP relaxed 81 defect structures with PBEsol, and then, with r²SCAN, each defect's best at each charge that it held. A relaxation stops, often at its first step in the second functional, once it is predicted to gain under 4 meV more in the first or 8 meV in the second, and that gain is counted. One that runs out of steps may have up to 50 meV left. The size correction (after Kumagai and Oba) uses a static permittivity of 11.3 to 14.7 by axis.", "Aligned by the mean electrostatic potential, HSE06's valence-band top lies 0.48 eV below r²SCAN's, and its conduction-band bottom 0.15 eV above r²SCAN's, whose gap is 1.38 eV with the supercell's settings. The chemical potentials are bounded by the crystal's competing phases, calculated in our DFT code with r²SCAN at 0 K. Any lower form of its own formula is ignored.", "p-type limit: not settled, since the whole cell rearranged around S on Ag (3+), which might pin first. The structures that did settle put it at 0.08 eV or more, counted from the valence-band top into the gap. With the Fermi level at that value, interstitial Ag (+) costs nothing. This is with chemical potentials, counted from the elements at 0 K, of −0.28 eV for Ag, −2.28 eV for Si and 0.00 eV for S, in equilibrium with elemental S and solid SiS₂ from the Materials Project.", "In that growth, with the Fermi level at the valence-band top, the formation energies, in the order in which the donors would pin it, are −0.08 eV for interstitial Ag (+), 0.58 eV for Si on Ag (3+), 1.19 eV for the S vacancy (2+), 2.31 eV for S on Si (2+), 2.74 eV for interstitial Si (2+), 1.71 eV for S on Ag (+), 1.89 eV for Ag on S (+), 2.09 eV for the S vacancy (+, spin 1/2) and 3.74 eV for interstitial Si (+, spin 1/2). For the SiS₄ vacancy (4+) and the Si₂S₇ vacancy (6+) there is only a rough estimate from PBEsol, by which each would pin the Fermi level later. Interstitial Ag (+) has 4 S at 2.59 to 2.73 Å and 4 Ag at 2.90 to 3.11 Å.", "n-type limit: 0.92 eV, counted from the conduction-band bottom into the gap. With the Fermi level there, the Ag vacancy (−) costs nothing. This is in the growth that favours n-type doping most, with chemical potentials, counted from the elements at 0 K, of 0.00 eV for Ag, −1.27 eV for Si and −0.53 eV for S, in equilibrium with elemental Ag and solid Ag₈SiS₆ from the Materials Project.", "In that growth, with the Fermi level at the conduction-band bottom, the formation energies, in the order in which the acceptors would pin it, are −0.92 eV for the Ag vacancy (−), −0.44 eV for the Si vacancy (4−), −0.24 eV for the Si vacancy (3−, spin 1/2), 0.87 eV for the S vacancy (2−), 1.06 eV for interstitial S (2−), 2.21 eV for Si on S (2−), 1.24 eV for the S vacancy (−, spin 1/2), 1.75 eV for interstitial S (−, spin 1/2), 1.84 eV for Ag on S (−) and 2.51 eV for Si on S (−, spin 1/2). For a lower form of the Si vacancy (4−) there is only a rough estimate from PBEsol, by which it would pin the Fermi level later. Around the Ag vacancy (−), its 4 nearest S (at first 2.52 to 2.90 Å away) move by up to 0.2 Å outwards and 0.1 Å inwards, and its nearest Ag (at first 2.96 Å away) moves about 0.05 Å inwards.", "Interstitial Si (4+), interstitial Si (3+), S on Si (+), Ag on S (3+) and Ag on S (2+) are left out, since each doesn't hold that charge here, and takes electrons from the valence band or from distant atoms. Ag on S (3−) and Ag on S (2−) are left out, since each doesn't hold that charge here, and gives electrons to the conduction band or to distant atoms. Whether a defect holds a charge was tested only in PBEsol or r²SCAN, so a state that is left out might be held with the Fermi level between r²SCAN's band edge and HSE06's. A hole or an electron in a wide orbital that is made of a band's own states is taken to move with that band's edge from r²SCAN to HSE06. The formation energies above include that change, which is 0.96 eV for S on Ag (+) and 0.96 eV for S on Si (2+).", "The remaining notes are on the crystal's structure and ground state.", "The crystal's relaxation moved far from the starting structure."]}, "run_times": {"this_property": ["Our DFT code, r²SCAN single point (48 atoms, 12 k-points): 7 s on 16 vCPUs (AMD EPYC).", "Our DFT code, HSE06 single point with band energies (48 atoms, 6 k-points, bands at 1 k-point): 4.8 min on 32 vCPUs (Intel Xeon).", "Our DFT code, r²SCAN single point with band energies (48 atoms, 30 k-points, bands at 4 k-points): 61 s on 16 vCPUs (Intel Xeon).", "Our DFT code, r²SCAN DFPT Γ-point phonons, permittivity and Born charges with their ground state (48 atoms, 24 k-points, further k-points of its own for the field's response): 38 min on 16 vCPUs (Intel Xeon).", "Our DFT code, r²SCAN DFPT Γ-point phonons with their ground state (48 atoms, 72 k-points): 70 min on 16 vCPUs (Intel Xeon).", "pydefect, finite-size charge corrections, 100 runs: 2 to 5 s each on 4 vCPUs, summing to 4.5 min.", "Its runs, timed or not, include those on the perfect crystal, and any on an element, but not those behind its hull of competing phases."]}}